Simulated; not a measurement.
{"formula": "Ba6Rh2AsI3", "space_group": "C2/m", "property": "relaxed structure and formation energy", "method": {"name": "r²SCAN+rVV10", "program": "dft"}, "notes": ["A learned potential took the relaxation's first steps, and DFT finished it. No distortion of lower symmetry was looked for, except any that an order of spins or orbitals brings, so the crystal may be unstable against one.", "The values with spin–orbit coupling rest on a further run, with no atom moved. All the others leave it out.", "The hull is built from a list of measured and predicted phases of these elements, in the same method. Most of those were relaxed by a learned potential and then loosely by DFT, which in a few left the potential's cell as it was.", "In our tests the cohesive energies of 22 transition metals missed by 0.4 eV per atom on average, and a compound carries its elements' errors in proportion.", "A label such as Ba1 counts that element's sites, in the structure's order.", "The formation energy is relative to bcc Ba, fcc Rh, grey As and solid I₂.", "Our list of phases has no other structure of this formula, so none was compared.", "In our tests on compounds of Rh, Ir, Pd, Pt or Au with oxygen or a halogen, the gap in r²SCAN+rVV10 was typically 30 to 50% narrower than HSE06's, which may itself be too wide."], "structure": {"cell": {"a": 8.019, "b": 13.888, "c": 8.698, "beta": 107.92}, "sites": [["Ba", "4i", 0.2796, 0, 0.804], ["Ba", "8j", 0.2381, 0.1725, 0.1973], ["Rh", "4g", 0, 0.333, 0], ["As", "2a", 0, 0, 0], ["I", "2d", 0, 0.5, 0.5], ["I", "4h", 0, 0.1636, 0.5]], "relaxed_in": "r²SCAN+rVV10", "before_relaxation": {"source": "a calculated one from the Alexandria database", "space_group": "C2/m", "cell": {"a": 8.121, "b": 14.061, "c": 8.873, "beta": 107.81}, "sites": [["Ba", "4i", 0.2786, 0, 0.8042], ["Ba", "8j", 0.2374, 0.1719, 0.1964], ["Rh", "4g", 0, 0.3332, 0], ["As", "2a", 0, 0, 0], ["I", "2d", 0, 0.5, 0.5], ["I", "4h", 0, 0.1648, 0.5]]}}, "values": {"formation_energy_eV_per_atom": -1.222, "energy_above_hull_meV_per_atom": 0, "cohesive_energy_eV_per_atom": 3.92, "band_gap_eV": 1.18, "gap_is_direct": true, "least_direct_gap_eV": 1.18, "density_g_per_cm3": 5.35, "volume_Å3_per_atom": 38.4, "magnetic_order": "none", "formation_energy_with_spin_orbit_eV_per_atom": -1.214, "band_gap_with_spin_orbit_eV": 1.18, "least_direct_gap_with_spin_orbit_eV": 1.18, "dimensions_of_bonding": 3, "is_polar": false, "nearest_neighbours_Å": {"Ba–Rh": 3.09, "Ba–As": 3.21, "Ba–I": 3.6}, "neighbours": {"Ba1": "2 Rh at 3.09 Å, 1 As at 3.21 Å and 3 I (1 at 3.60 and 2 at 3.68 Å)", "Ba2": "2 Rh at 3.09 Å, 1 As at 3.21 Å and 3 I (1 at 3.62 and 2 at 3.70 Å)", "Rh": "6 Ba at 3.09 Å [octahedron, angles 83 to 95°]", "As": "6 Ba at 3.21 Å [AsBa₆ octahedron, angles 83 to 97°]", "I1": "6 Ba (2 at 3.60 and 4 at 3.70 Å) [IBa₆ octahedron, angles 77 to 103°]", "I2": "6 Ba (2 at 3.62, 2 at 3.68 and 2 at 3.70 Å) [IBa₆ octahedron, angles 77 to 104°]"}, "lowest_mixture_of_other_formulas": [{"formula": "Ba3RhI2", "space_group": "C2/m", "share_of_atoms": 0.375, "formation_energy_eV_per_atom": -1.193, "structure_is_from": "Alexandria"}, {"formula": "Ba2AsI", "space_group": "R-3m", "share_of_atoms": 0.333, "formation_energy_eV_per_atom": -1.756, "structure_is_by_analogy": true}, {"formula": "Ba2Rh2I", "space_group": "R-3m", "share_of_atoms": 0.208, "formation_energy_eV_per_atom": -0.82, "structure_is_by_analogy": true}, {"formula": "Ba3Rh", "space_group": "C2/m", "share_of_atoms": 0.083, "formation_energy_eV_per_atom": -0.191, "structure_is_by_analogy": true}], "energy_above_that_mixture_meV_per_atom": -3}, "notes_on_the_results": {"notes": ["Through its 1 As and 3 I, each Ba shares edges with 5 Ba, and corners with 10 Ba (Ba–As/I–Ba 77 to 180°). That count leaves out Rh.", "No moments survive from a start with parallel spins.", "The band gap is direct, at the zone-boundary point k = (0, 0, 0.5). The valence bands are as high at a point near k = (0.06, 0, −0.27), to within 0.01 eV. Here k is in the reciprocal axes of the conventional cell."], "on_the_method": {"known_error": "On compounds with a large volume per atom in our tests, it missed measured formation enthalpies by 0.06 eV per atom and volumes by 1.7% on average. Its competing phases and elements may have used any of our builds. Put on one zero, their energies agreed within 0.13 meV per atom in nine of ten, but about one magnetic run in fifty ended in another state."}}, "run_times": {"relaxation_and_ground_state": ["The learned potential PET-MAD, first guess at the structure, which DFT may not use (12 atoms): 16 s on 4 vCPUs (Intel Xeon).", "r²SCAN+rVV10 single point, 2 runs (12 atoms): 16 s (16 k-points) and 46 s (3×3×3 k-mesh, spin-polarised) on 4 vCPUs (Intel Xeon).", "r²SCAN+rVV10 relaxation, 2 runs (12 atoms): 10 s (3×3×3 k-mesh, 5 steps) and 17 s (100 k-points, 2 steps) on 16 vCPUs (Intel Xeon).", "r²SCAN+rVV10 single point with band energies, 3 runs (12 atoms, 3×3×3 k-mesh): from 10 s (bands at 39 k-points) to 15 s (bands at 75 k-points) on 16 vCPUs (Intel Xeon), summing to 37 s.", "r²SCAN+rVV10+SOC single point with band energies (12 atoms, 16 k-points, bands at 13 k-points): 18 s on 16 vCPUs (Intel Xeon).", "Together these used 27 vCPU-minutes."]}}